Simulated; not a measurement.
{"formula": "Rb2LiAsO4", "space_group": "Cmc2_1", "property": "phonon spectrum", "method": {"name": "harmonic phonons by finite displacements in r²SCAN", "program": "The DFT code for the forces and phonopy 4.13 for the interpolation, with our own scripts for the force constants and sums", "known_error": "In our tests of r²SCAN on insulators without moments, the highest optical frequency at Γ, without any longitudinal shift, was typically 1.3% from the measured one (91 crystals) and the entropy at 298 K 1.2% (62), with nine in ten within about 6 and 4%, but one soft polar mode was 30% too low."}, "notes": ["The force constants are from frozen waves at 6 distinct wavevectors, on a superlattice that is at least 11 Å across.", "The LO–TO splitting is from Born charges and ε∞ found by perturbation theory with r²SCAN.", "The optical frequencies at Γ are without the shift of the longitudinal modes.", "The sums over the modes are given whether or not the crystal survives to each temperature, and leave out anharmonicity and thermal expansion.", "An instability between the calculated wavevectors could be missed, as could a weak one to a uniform strain.", "The Debye temperature is that of a Debye spectrum with the same mean frequency, and can lie far from the usual one, which rests on the sound waves.", "The dispersion's lines are in the reciprocal axes of the conventional cell, and run from Γ up to the wave that doubles the primitive cell. A point with * is interpolated, which is least sure for the lowest branches, and can make a real mode imaginary. At ζ = 0 the longitudinal modes have their shift for that direction.", "Wavevectors q are in the reciprocal axes of the conventional cell. After ≡ comes the shortest equivalent one.", "The remaining notes are on the crystal's structure and ground state.", "The gap in r²SCAN is typically 20 to 30% too narrow, by our tests."], "structure": {"cell": {"a": 5.803, "b": 11.713, "c": 7.876}, "sites": [["Rb", "4a", 0, 0.0583, 0], ["Rb", "4a", 0, 0.3962, 0.1483], ["Li", "4a", 0, 0.2039, 0.4192], ["As", "4a", 0, 0.3103, 0.7055], ["O", "4a", 0, 0.1666, 0.6732], ["O", "4a", 0, 0.3665, 0.5062], ["O", "8b", 0.2373, 0.355, 0.8107]], "relaxed_in": "r²SCAN", "starting_structure": "a measured one from the Crystallography Open Database"}, "values": {"has_imaginary_modes": false, "highest_frequency_cm-1": 875, "optical_frequencies_at_gamma_cm-1": [50, 61, 65, 72, 75, 86, 89, 90, 93, 93, 94, 100, 105, 107, 114, 126, 132, 150, 150, 174, 199, 295, 307, 328, 329, 358, 359, 359, 376, 385, 408, 413, 431, 490, 511, 516, 529, 780, 787, 795, 807, 819, 820, 834, 862], "highest_longitudinal_frequency_at_gamma_cm-1": 875, "frequencies_at_zone_boundary_cm-1": {"q = (1, 0, 0) ≡ (0, 1, 0)": [30, 42, 44, 63, 70, 71, 71, 75, 78, 90, 90, 93, 95, 97, 100, 109, 109, 125, 126, 134, 148, 148, 178, 192, 295, 305, 326, 329, 344, 358, 364, 376, 387, 418, 423, 438, 490, 512, 527, 533, 782, 800, 802, 819, 820, 822, 837, 868], "q = (0, 0, 1/2)": [31, 31, 40, 40, 70, 70, 77, 77, 79, 79, 89, 89, 89, 89, 100, 100, 110, 110, 142, 142, 152, 152, 195, 195, 299, 299, 323, 323, 364, 364, 367, 367, 404, 404, 439, 439, 501, 501, 530, 530, 784, 784, 811, 811, 820, 820, 864, 864], "q = (1/2, 1/2, 0)": [48, 52, 57, 63, 64, 67, 70, 73, 81, 86, 89, 92, 95, 105, 111, 113, 132, 137, 141, 142, 172, 172, 198, 199, 299, 299, 319, 322, 341, 352, 381, 390, 403, 404, 410, 421, 498, 512, 526, 527, 784, 787, 795, 800, 834, 835, 857, 871], "q = (1/2, 1/2, 1/2)": [55, 55, 65, 65, 70, 70, 73, 73, 83, 83, 93, 93, 100, 100, 109, 109, 131, 131, 148, 148, 172, 172, 191, 191, 306, 306, 321, 321, 351, 351, 370, 370, 402, 402, 419, 419, 510, 510, 524, 524, 784, 784, 802, 802, 836, 836, 861, 861], "q = (1, 0, 1/2) ≡ (0, 1, 1/2)": [56, 56, 62, 62, 66, 66, 71, 71, 75, 75, 88, 88, 93, 93, 103, 103, 112, 112, 136, 136, 149, 149, 193, 193, 298, 298, 323, 323, 353, 353, 367, 367, 409, 409, 432, 432, 502, 502, 529, 529, 792, 792, 810, 810, 820, 820, 856, 856]}, "dispersion_cm-1": {"(ζ, 0, 0)": {"ζ = 0": [0, 0, 0, 50, 61, 65, 72, 75, 86, 89, 91, 93, 94, 100, 103, 107, 114, 122, 126, 137, 150, 150, 174, 199, 295, 307, 328, 329, 358, 359, 359, 385, 408, 412, 413, 431, 510, 511, 516, 529, 780, 787, 795, 807, 820, 834, 862, 875], "ζ = 1/2*": [41, 47, 60, 64, 66, 69, 74, 76, 82, 82, 91, 92, 95, 98, 110, 116, 132, 139, 140, 142, 170, 174, 195, 202, 298, 300, 319, 321, 346, 346, 386, 386, 403, 404, 413, 419, 500, 510, 524, 531, 782, 790, 795, 800, 833, 836, 855, 873], "ζ = 1": [30, 42, 44, 63, 70, 71, 71, 75, 78, 90, 90, 93, 95, 97, 100, 109, 109, 125, 126, 134, 148, 148, 178, 192, 295, 305, 326, 329, 344, 358, 364, 376, 387, 418, 423, 438, 490, 512, 527, 533, 782, 800, 802, 819, 820, 822, 837, 868]}, "(0, ζ, 0)": {"ζ = 0": [0, 0, 0, 50, 61, 65, 72, 75, 86, 89, 90, 93, 93, 100, 105, 107, 114, 126, 132, 138, 150, 151, 174, 201, 295, 307, 328, 329, 358, 359, 359, 376, 385, 408, 424, 438, 490, 511, 529, 535, 780, 795, 807, 819, 820, 825, 834, 871], "ζ = 1/2*": [22, 24, 53, 55, 62, 66, 66, 74, 83, 84, 89, 94, 96, 98, 106, 107, 113, 126, 130, 133, 149, 150, 176, 196, 295, 306, 326, 331, 351, 358, 361, 376, 386, 413, 424, 438, 490, 512, 528, 534, 781, 796, 806, 819, 820, 823, 836, 870], "ζ = 1": [30, 42, 44, 63, 70, 71, 71, 75, 78, 90, 90, 93, 95, 97, 100, 109, 109, 125, 126, 134, 148, 148, 178, 192, 295, 305, 326, 329, 344, 358, 364, 376, 387, 418, 423, 438, 490, 512, 527, 533, 782, 800, 802, 819, 820, 822, 837, 868]}, "(0, 0, ζ)": {"ζ = 0": [0, 0, 0, 50, 62, 65, 72, 75, 86, 89, 90, 93, 93, 94, 100, 105, 113, 126, 132, 138, 150, 150, 175, 199, 295, 307, 329, 332, 359, 359, 359, 376, 400, 413, 431, 445, 490, 511, 516, 543, 782, 787, 807, 811, 819, 820, 862, 866], "ζ = 1/4*": [15, 19, 44, 44, 57, 69, 71, 73, 85, 87, 89, 90, 92, 95, 100, 105, 105, 119, 141, 141, 146, 154, 182, 200, 296, 304, 325, 329, 361, 361, 362, 373, 401, 409, 434, 443, 493, 508, 520, 539, 782, 786, 809, 811, 819, 820, 862, 865], "ζ = 1/2": [31, 31, 40, 40, 70, 70, 77, 77, 79, 79, 89, 89, 89, 89, 100, 100, 110, 110, 142, 142, 152, 152, 195, 195, 299, 299, 323, 323, 364, 364, 367, 367, 404, 404, 439, 439, 501, 501, 530, 530, 784, 784, 811, 811, 820, 820, 864, 864]}}, "density_of_states": {"bin_width_cm-1": 50, "percent_of_modes": [3, 25, 15, 7, 0, 1, 9, 8, 7, 1, 7, 0, 0, 0, 0, 5, 8, 4]}, "mean_frequency_cm-1": 322, "mean_frequency_by_element_cm-1": {"Rb": 81, "Li": 439, "As": 321, "O": 413}, "debye_temperature_of_the_mean_frequency_K": 618, "widest_gap_cm-1": 237, "branch_groups": [{"branches": 24, "range_cm-1": [0, 202], "kinetic_energy_percent": {"Rb": 50, "O": 35, "As": 14}}, {"branches": 2, "range_cm-1": [295, 307], "kinetic_energy_percent": {"O": 91}}, {"branches": 2, "range_cm-1": [319, 332], "kinetic_energy_percent": {"O": 65, "Li": 27}}, {"branches": 8, "range_cm-1": [340, 445], "kinetic_energy_percent": {"O": 65, "Li": 23, "As": 12}}, {"branches": 4, "range_cm-1": [490, 543], "kinetic_energy_percent": {"Li": 78, "O": 16}}, {"branches": 8, "range_cm-1": [780, 875], "kinetic_energy_percent": {"O": 84, "As": 15}}], "zero_point_energy_meV_per_atom": 59.9, "vibrational_free_energy_meV_per_atom": {"50 K": 59, "100 K": 56, "200 K": 40, "298 K": 16, "600 K": -94, "1000 K": -296}, "vibrational_entropy_J_per_K_mol_atoms": {"50 K": 3.9, "100 K": 10.1, "200 K": 19.8, "298 K": 27.0, "600 K": 42.1, "1000 K": 54.2}, "isochoric_heat_capacity_J_per_K_mol_atoms": {"50 K": 6.6, "100 K": 11.3, "200 K": 16.6, "298 K": 19.6, "600 K": 23.1, "1000 K": 24.2}, "isochoric_specific_heat_at_298_K_J_per_g_K": 0.495, "mean_on_site_force_constant_N_per_m": {"Rb": 38, "Li": 84, "As": 805, "O": 233}, "rms_displacement_along_one_axis_at_298_K_Å": {"Rb": 0.139, "Li": 0.129, "As": 0.104, "O": 0.139}, "rms_displacement_along_one_axis_at_0_K_Å": {"Rb": 0.052, "Li": 0.081, "As": 0.04, "O": 0.069}, "rms_displacement_by_axis_at_298_K_Å": {"Rb": {"a": 0.135, "b": 0.147, "c": 0.133}, "Li": {"a": 0.126, "b": 0.136, "c": 0.126}, "As": {"a": 0.095, "b": 0.115, "c": 0.102}, "O": {"a": 0.135, "b": 0.148, "c": 0.135}}}, "ground_state": {"method": "r²SCAN", "program": "dft", "energy_above_hull_meV_per_atom": 0, "magnetic_order": "none"}, "notes_on_the_results": {"notes": ["The zone's boundary is listed only where a wave doubles the cell. The softest mode there has 54% of its kinetic energy on Rb, 24% on As and 20% on O, and moves the atoms mostly along c."]}, "run_times": {"this_property": ["r²SCAN single point, 31 runs (16 atoms, 48 k-points): 16 to 25 s each on 4 vCPUs (AMD EPYC), summing to 11 min.", "r²SCAN single point, 94 runs (32 atoms, 24 k-points): 9 to 16 s each on 16 vCPUs (AMD EPYC), summing to 20 min.", "r²SCAN DFPT permittivity and Born charges with their ground state (16 atoms, 45 k-points, further k-points of its own for the field's response): 13 s on 16 vCPUs (AMD EPYC).", "phonopy, phonon spectrum and thermal properties from given force constants (16 atoms): 4 s on 4 vCPUs (AMD EPYC).", "phonopy, phonon density of states from given force constants (16 atoms): 2 s on 4 vCPUs (AMD EPYC).", "phonopy, phonon dispersion from given force constants (16 atoms): 2 s on 4 vCPUs (AMD EPYC).", "Together these used 6.2 vCPU-hours."]}}